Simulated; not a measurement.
{"formula": "LaIn3", "space_group": "Pm-3m", "property": "sound speeds, the Debye temperature, and rough estimates of the thermal conductivity", "method": {"name": "Christoffel's equation for sound, starting from the crystal as relaxed in revPBE+D3", "program": "dft", "run_in": "revPBE+D3", "by_quantity": ["Debye temperature, longitudinal speed of sound, transverse speed of sound: revPBE+D3, from the elastic constants"], "in_general": "The elastic constants, from strained cells in the ground state's own method, give the speeds and the Debye temperature. Cahill's model gives the conductivity of a glass, and Slack's formula a rough one for the crystal, with no scattering calculated and the anharmonicity guessed from Poisson's ratio. In our test on 51 measured crystals, with r²SCAN's elastic constants, Slack's was typically off by a factor of 2.6, either way. The ground state's own program gives the stresses. Our own scripts fit the elastic constants to them, and apply the published formulas."}, "structure": {"cell": {"a": 4.707}, "sites": [["La", "1a", 0, 0, 0], ["In", "3c", 0, 0.5, 0.5]], "relaxed_in": "revPBE+D3", "starting_structure": "a calculated one from the Materials Project"}, "values": {"longitudinal_sound_speed_of_a_polycrystal_in_km/s": 3.64, "shear_sound_speed_of_a_polycrystal_in_km/s": 2.09, "Debye_mean_of_the_sound_speeds_in_km/s": 2.32, "highest_sound_speed_in_any_direction_in_km/s": 3.74, "lowest_sound_speed_in_any_direction_in_km/s": 1.92, "acoustic_impedance_of_a_polycrystal_in_MRayl": 28.0, "Debye_temperature_from_the_elastic_constants_in_K": 233, "least_lattice_thermal_conductivity_at_300_K_by_Cahill's_model_in_W/(m_K)": 0.48, "lattice_thermal_conductivity_at_300_K_by_Slack's_formula_in_W/(m_K)": null}, "notes_on_the_results": {"notes": ["Sound, from the elastic constants by the DFT code's revPBE+D3: in a polycrystal 3.64 km/s lengthwise and 2.09 in shear, from a bulk modulus of 57.3 GPa, a shear modulus of 33.6 GPa and a density of 7.70 g/cm³. Its acoustic impedance is 28.0 MRayl.", "The three waves' speeds in km/s are 3.52, 2.21 and 2.21 along a. Over all directions they range from 1.92 to 3.74.", "Debye temperature: 233 K, from a mean speed of 2.32 km/s, which is over the single crystal's directions and weights the slowest waves most.", "Cahill's model gives 0.48 W/(m K) at 300 K for the conductivity that its lattice would have as a glass, which is roughly the least that it could have.", "In revPBE+D3 it is a metal, whose electrons carry and scatter heat, so Slack's estimate is left out."]}, "run_times": {"this_calculation": ["revPBE+D3 relaxation in a fixed cell for the elastic constants, 2 runs (4 atoms, 16×16×16 k-mesh, 1 step): 9 to 10 s each on 16 vCPUs."]}}